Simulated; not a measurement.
{"formula": "Ba3Sc2O5I2", "space_group": "I4/mmm", "property": "band gap", "method": {"name": "HSE06, without phonons or spin–orbit coupling, but for the values that name the coupling", "program": "dft", "known_error": "In our tests on crystals other than halides to which it gave 4 to 6 eV, HSE06 missed 14 measured band gaps by 0.4 eV on average, nearly always too narrow, and 28 edges of absorption by as much, either way."}, "notes": ["The change that spin–orbit coupling makes to the gap is from HSE06 made self-consistent with it.", "Coordinates of k are in the reciprocal axes of the conventional cell."], "structure": {"cell": {"a": 4.235, "c": 28.229}, "sites": [["Ba", "2a", 0, 0, 0], ["Ba", "4e", 0, 0, 0.1372], ["Sc", "4e", 0, 0, 0.4306], ["O", "2b", 0, 0, 0.5], ["O", "8g", 0, 0.5, 0.078], ["I", "4e", 0, 0, 0.3023]], "relaxed_in": "r²SCAN+rVV10", "starting_structure": "a calculated one, made by putting other elements into a structure from the Materials Project or the Crystallography Open Database and relaxing it with the learned potential PET-OMat"}, "values": {"band_gap_eV": 4.88, "gap_type": "indirect, but nearly direct", "valence_top_at": "Γ", "conduction_bottom_at": "zone-boundary point k = (0, 0, 1)", "least_direct_gap_eV": 4.9, "least_direct_gap_at": "zone-boundary point k = (0, 0, 1)", "band_gap_with_spin_orbit_eV": 4.52, "least_direct_gap_with_spin_orbit_eV": 4.54}, "ground_state": {"method": "r²SCAN+rVV10", "program": "dft", "energy_above_hull_meV_per_atom": 8, "band_gap_eV": 4.06, "band_gap_with_spin_orbit_eV": 3.75, "magnetic_order": "none"}, "notes_on_the_results": {"notes": ["At their nearest, the two edges' k-points lie 0.22 Å⁻¹ apart."]}, "run_times": {"this_property": ["HSE06 single point with band energies, 2 runs (12 atoms, 25 k-points): 14 s (bands at 1 k-point) and 23 s (bands at 4 k-points) on 16 vCPUs (Intel Xeon).", "HSE06+SOC single point with band energies (12 atoms, 25 k-points, bands at 1 k-point): 75 s on 16 vCPUs (Intel Xeon).", "Together these used 30 vCPU-minutes."]}}